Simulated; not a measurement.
{"formula": "CaAgHgBr5", "space_group": "C2/c", "property": "Bader charges", "method": {"name": "r²SCAN+rVV10, with Bader's analysis of the density", "program": "our DFT code", "known_error": "In our tests on over 100 crystals, our DFT code's and VASP's mean charges of an element differed by 0.01 e in the median, and by about 0.3 e at most, in perchlorates, where our DFT code's match a calculation with all the electrons."}, "notes": ["Sites are numbered by element in the order of the structure's list, and are given only where an element's atoms differ by 0.05 e or more.", "A Bader charge is not an oxidation state: in a salt it's usually smaller, and in an alloy it also counts how the atoms share the space.", "Our own script averages the atoms' charges, and gives any maximum of the density on a bond between two like atoms of a non-metal or metalloid to those atoms.", "The values leave out spin–orbit coupling.", "The remaining notes are on the crystal's structure and ground state.", "r²SCAN+rVV10 puts Cu's and Ag's filled d levels too high, so such a compound's gap is typically 1 to 2 eV too narrow, and can close."], "structure": {"cell": {"a": 11.025, "b": 10.269, "c": 10.911, "beta": 118.2}, "sites": [["Ag", "4e", 0, 0.0343, 0.25], ["Ca", "4c", 0.25, 0.25, 0], ["Hg", "4e", 0, 0.4203, 0.25], ["Br", "4e", 0, 0.784, 0.25], ["Br", "8f", 0.1117, 0.2147, 0.1605], ["Br", "8f", 0.1987, 0.4713, 0.4893]], "relaxed_in": "r²SCAN+rVV10", "starting_structure": "a calculated one from the Alexandria database"}, "values": {"mean_charges_e": {"Ag": 0.51, "Ca": 1.56, "Hg": 0.73, "Br": -0.56}, "charges_of_unlike_sites_e": {"Br1": -0.66, "Br2": -0.59, "Br3": -0.48}, "mean_basin_volumes_Å3": {"Ag": 24.1, "Ca": 13.5, "Hg": 26.6, "Br": 39.4}}, "ground_state": {"method": "r²SCAN+rVV10", "program": "our DFT code", "energy_above_hull_meV_per_atom": 89, "magnetic_order": "none"}, "notes_on_the_results": {"notes": ["The basins leave out 4% of the cell, where the density is under 0.001 electrons per bohr³."]}, "run_times": {"this_property": ["Our DFT code, r²SCAN+rVV10 single point with Bader charges (16 atoms, 72 k-points): 20 s on 16 vCPUs (Intel Xeon)."]}}